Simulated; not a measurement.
{"formula": "CaThCl6", "space_group": "R-3", "property": "band gap", "method": {"name": "HSE06, without phonons or spin–orbit coupling, but for the values that name the coupling", "program": "dft"}, "notes": ["HSE06's band edges were sought on its k-mesh, at points where the ground state's bands lie at or near their edges, and where its own levels pointed to a narrower gap. So a place that symmetry doesn't fix is usually taken from those bands, and is only rough.", "The change that spin–orbit coupling makes to the gap is from HSE06 made self-consistent with it.", "Coordinates of k are in the reciprocal axes of the conventional cell."], "structure": {"cell": {"a": 6.576, "c": 18.757}, "sites": [["Ca", "3a", 0, 0, 0], ["Th", "3b", 0, 0, 0.5], ["Cl", "18f", 0.0038, 0.3284, 0.2496]], "relaxed_in": "r²SCAN+rVV10", "starting_structure": "a calculated one from the Alexandria database"}, "values": {"band_gap_eV": 6.39, "gap_type": "indirect", "valence_top_at": "near k = (0.17, 0.22, 0.03)", "conduction_bottom_at": "zone-boundary point k = (0, 0.5, 1)", "least_direct_gap_eV": 6.51, "least_direct_gap_at": "zone-boundary point k = (0, 0.5, 1)", "band_gap_with_spin_orbit_eV": 6.35, "least_direct_gap_with_spin_orbit_eV": 6.48}, "ground_state": {"method": "r²SCAN+rVV10", "program": "dft", "energy_above_hull_meV_per_atom": 54, "band_gap_eV": 5.15, "band_gap_with_spin_orbit_eV": 5.04, "magnetic_order": "none"}, "notes_on_the_results": {"on_the_method": {"known_error": "In our tests on 19 halides to which it gave over 6 eV, HSE06 was 2 eV narrower than the measured gap on average."}}, "run_times": {"this_property": ["HSE06 single point with band energies, 2 runs (8 atoms): 6 s (16 k-points, bands at 3 k-points) and 16 s (25 k-points, bands at 5 k-points) on 16 vCPUs (Intel Xeon).", "HSE06+SOC single point with band energies (8 atoms, 16 k-points, bands at 3 k-points): 64 s on 16 vCPUs (Intel Xeon).", "Together these used 23 vCPU-minutes."]}}